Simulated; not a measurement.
{"formula": "SrAg2SiF8", "space_group": "P2/m", "property": "relaxed structure and formation energy", "method": {"name": "r²SCAN", "program": "dft", "known_error": "On oxides and halides in our tests, it missed measured formation enthalpies by 0.07 eV per atom and volumes by 1% on average. Its competing phases and elements may have used any of our builds. Put on one zero, their energies agreed within 0.13 meV per atom in nine of ten, but about one magnetic run in fifty ended in another state."}, "notes": ["A learned potential took the relaxation's first steps, and DFT finished it. No distortion of lower symmetry was looked for, except any that an order of spins or orbitals brings, so the crystal may be unstable against one.", "The hull is built from a list of measured and predicted phases of these elements, in the same method. Most of those were relaxed by a learned potential and then loosely by DFT, which in a few left the potential's cell as it was.", "In our tests the cohesive energies of 22 transition metals missed by 0.4 eV per atom on average, and a compound carries its elements' errors in proportion.", "A label such as F1 counts that element's sites, in the structure's order.", "Our list of phases has no other structure of this formula, so none was compared.", "r²SCAN puts Cu's and Ag's filled d levels too high, so such a compound's gap is typically 1 to 2 eV too narrow, and can close."], "values": {"formation_energy_eV_per_atom": -2.845, "energy_above_hull_meV_per_atom": 80, "cohesive_energy_eV_per_atom": 4.45, "band_gap_eV": 2.54, "gap_is_direct": true, "least_direct_gap_eV": 2.54, "density_g_per_cm3": 4.71, "volume_Å3_per_atom": 14.21, "magnetic_order": "none", "dimensions_of_bonding": 3, "is_polar": false, "nearest_neighbours_Å": {"Si–F": 1.67, "Ag–F": 2.36, "Sr–F": 2.44}, "neighbours": {"Ag": "6 F (2 at 2.36, 2 at 2.48 and 2 at 2.56 Å)", "Sr": "8 F (2 at 2.44, 4 at 2.57 and 2 at 2.69 Å)", "Si": "6 F (2 at 1.67 and 4 at 1.71 Å) [SiF₆ octahedron]", "F1": "2 Ag at 2.36 Å and 2 Sr at 2.44 and 2.69 Å", "F2": "1 Si at 1.67 Å and 2 Ag at 2.48 Å", "F3": "1 Si at 1.71 Å, 1 Ag at 2.56 Å and 1 Sr at 2.57 Å"}, "shortest_distances_of_other_pairs_Å": {"Ag–Ag": 3.28, "Sr–Si": 3.52, "Ag–Si": 3.76, "Ag–Sr": 3.87}, "lowest_mixture_of_other_formulas": [{"formula": "SrSiF6", "space_group": "R-3m", "share_of_atoms": 0.667, "formation_energy_eV_per_atom": -3.809, "structure_is_by_analogy": true}, {"formula": "AgF", "space_group": "P6_3/mmc", "share_of_atoms": 0.333, "formation_energy_eV_per_atom": -1.159, "structure_is_from": "our own calculations"}], "energy_above_that_mixture_meV_per_atom": 80}, "structure": {"cell": {"a": 4.364, "b": 7.034, "c": 5.58, "beta": 95.2}, "sites": [["Ag", "2i", 0, 0.2665, 0], ["Sr", "1g", 0.5, 0, 0.5], ["Si", "1h", 0.5, 0.5, 0.5], ["F", "2m", 0.0046, 0, 0.2576], ["F", "2n", 0.1741, 0.5, 0.3167], ["F", "4o", 0.3669, 0.3245, 0.6744]], "relaxed_in": "r²SCAN", "before_relaxation": {"source": "a calculated one from the Alexandria database", "space_group": "P2/m", "cell": {"a": 4.519, "b": 7.088, "c": 5.724, "beta": 94.34}, "sites": [["Ag", "2i", 0, 0.2654, 0], ["Sr", "1g", 0.5, 0, 0.5], ["Si", "1h", 0.5, 0.5, 0.5], ["F", "2m", 0.0345, 0, 0.2577], ["F", "2n", 0.1875, 0.5, 0.3145], ["F", "4o", 0.3612, 0.3233, 0.6693]]}}, "notes_on_the_results": {"notes": ["Through its 6 F, Ag shares edges with 2 Ag and 2 Sr, and corners with 2 Sr and 4 Si. Through its 8 F, Sr shares edges with 4 Ag, 2 Sr and 2 Si, and corners with 4 Ag. Through its 6 F, Si shares edges with 2 Sr, and corners with 8 Ag.", "The formation energy is relative to fcc Ag, fcc Sr (ferromagnetic in r²SCAN, unlike the real metal; the moments lower that metal by about 8 meV per Sr atom), diamond Si and F₂ molecules.", "The AgF in the mixture lies 20 meV per atom below a measured form, which is in space group Fm-3m (COD 9008598).", "No moments survive from a start with parallel spins.", "The band gap is direct, at Γ."]}, "run_times": {"relaxation_and_ground_state": ["The learned potential PET-MAD, first guess at the structure, which DFT may not use (12 atoms): 15 s on 4 vCPUs (AMD EPYC).", "r²SCAN single point, 2 runs (12 atoms): 11 s (60 k-points, spin-polarised) and 15 s (216 k-points) on 4 vCPUs (AMD EPYC).", "r²SCAN relaxation (12 atoms, 60 k-points, 6 steps): 14 s on 4 vCPUs (AMD EPYC).", "r²SCAN single point with band energies (12 atoms, 60 k-points, bands at 124 k-points): 6 s on 16 vCPUs (AMD EPYC).", "r²SCAN single point with band energies (12 atoms, 60 k-points, bands at 5 k-points): 10 s on 4 vCPUs (AMD EPYC).", "Together these used 5.9 vCPU-minutes."]}}